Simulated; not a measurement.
{"formula": "Ni3Pt4Zn", "space_group": "I4/mmm", "property": "Bader charges", "method": {"name": "r²SCAN, with Bader's analysis of the density", "program": "our DFT code", "known_error": "In our tests on over 100 crystals, our DFT code's and VASP's mean charges of an element differed by 0.01 e in the median, and by about 0.3 e at most, in perchlorates, where our DFT code's match a calculation with all the electrons."}, "notes": ["Sites are numbered by element in the order of the structure's list, and are given only where an element's atoms differ by 0.05 e or more.", "A Bader charge is not an oxidation state: in a salt it's usually smaller, and in an alloy it also counts how the atoms share the space.", "Our own script averages the atoms' charges, and gives any maximum of the density on a bond between two like atoms of a non-metal or metalloid to those atoms.", "Electrons between the atoms, as in an electride, count as an atom's unless the density has a maximum there.", "The values leave out spin–orbit coupling.", "The remaining notes are on the crystal's structure and ground state.", "r²SCAN can give a metal moments that are too large, or that the real one lacks, and can choose the wrong order."], "values": {"mean_charges_e": {"Ni": 0.42, "Pt": -0.49, "Zn": 0.69}, "charges_of_unlike_sites_e": {"Ni1": 0.36, "Ni2": 0.45}, "mean_basin_volumes_Å3": {"Ni": 10.0, "Pt": 16.8, "Zn": 9.8}}, "structure": {"cell": {"a": 3.871, "c": 14.291}, "sites": [["Ni", "2a", 0, 0, 0], ["Ni", "4e", 0, 0, 0.2496], ["Pt", "8g", 0, 0.5, 0.127], ["Zn", "2b", 0, 0, 0.5]], "relaxed_in": "r²SCAN", "starting_structure": "a calculated one from the Alexandria database"}, "ground_state": {"method": "r²SCAN", "program": "our DFT code", "energy_above_hull_meV_per_atom": 8, "magnetic_order": "ferromagnetic"}, "run_times": {"this_property": ["Our DFT code, r²SCAN single point with Bader charges (8 atoms, 800 k-points, spin-polarised): 90 s on 4 vCPUs (AMD EPYC)."]}}